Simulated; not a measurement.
{"formula": "CsHg2AuCl8", "space_group": "P-1", "property": "orbital make-up of the electronic states", "method": {"name": "r²SCAN+rVV10, with Löwdin's projections of the states", "program": "our DFT code", "known_error": "In our tests on 61 crystals, our DFT code and VASP agreed within 0.05 eV on a centre and 1 point on a share nine times in ten, but another choice of orbitals often changes a share by 10 to 60% of itself, and typically moves a centre by 0.1 eV, or by 0.3 for an early metal's d and 0.7 for a metal's p."}, "notes": ["Our DFT code projects the states on free atoms' orbitals, made orthogonal by Löwdin's method, and our own script averages over energy, so counts and shares are approximate.", "A shell's centre is the mean energy of the middle 80% of its filled states, over all its element's atoms, and its marks are the means around their 10% and 90% points. Its count includes its share of the bonds, so a formally empty shell has one too.", "Energies are from the valence-band top, and states are counted down to −12 eV, or −17 for Cs 5p, Hg 5d and Cl 3p. A shell may have gaps between its marks, so its centre is a mean and needn't be a level. Weight in a distant band can pull a mark far out, and the centre too.", "The shares of the highest filled and the lowest empty state are means over any states that are degenerate with them. Those within 0.3 eV can differ, since a flatter band nearby can outweigh that state.", "The rest of the states lies in shells that aren't named, such as most elements' outer s, or in no orbital, as between the atoms. Most metals' empty p shells aren't projected on, so their neighbours' counts and shares take in part of that weight.", "The empty d shell of Cs isn't projected on, so the other atoms' shares take in part of that weight.", "These states are calculated without spin–orbit coupling, which would split Au 5d, Cs 5p and Hg 5d.", "The remaining notes are on the crystal's structure and ground state.", "In our tests on compounds of Rh, Ir, Pd, Pt or Au with oxygen or a halogen, the gap in r²SCAN+rVV10 was typically 30 to 50% narrower than HSE06's, which may itself be too wide."], "caution": "The crystal's structure or ground state is in some doubt; see the notes after the results.", "structure": {"cell": {"a": 6.553, "b": 6.787, "c": 9.106, "alpha": 81.83, "beta": 77.77, "gamma": 67.75}, "sites": [["Cs", "1a", 0, 0, 0], ["Hg", "2i", 0.4554, 0.4968, 0.7179], ["Au", "1b", 0, 0, 0.5], ["Cl", "2i", -0.0537, 0.7737, 0.7071], ["Cl", "2i", 0.0465, 0.7382, 0.3463], ["Cl", "2i", 0.3817, 0.3033, 0.9413], ["Cl", "2i", 0.4841, 0.2497, 0.471]], "relaxed_in": "r²SCAN+rVV10", "starting_structure": "a calculated one from the Alexandria database"}, "values": {"filled_shells": {"Cs 5p": {"electrons_per_atom": 6.0, "centre_eV": -6.34, "lower_mark_eV": -6.4, "upper_mark_eV": -5.9}, "Hg 5d": {"electrons_per_atom": 9.9, "centre_eV": -5.43, "lower_mark_eV": -6.2, "upper_mark_eV": -3.9}, "Au 5d": {"electrons_per_atom": 9.0, "centre_eV": -3.53, "lower_mark_eV": -5.3, "upper_mark_eV": -0.7}, "Cl 3p": {"electrons_per_atom": 5.5, "centre_eV": -1.63, "lower_mark_eV": -4.4, "upper_mark_eV": -0.4}}, "shares_within_0.3_eV_of_the_valence_band_top_percent": {"Cl 3p": 83, "Au 5d": 11, "Hg 5d": 4, "the rest": 2}, "shares_within_0.3_eV_of_the_conduction_band_bottom_percent": {"Cl 3p": 63, "Au 5d": 32, "the rest": 5}, "shares_of_the_highest_filled_state_percent": {"Cl 3p": 80, "Au 5d": 14, "Hg 5d": 4, "the rest": 1}, "shares_of_the_lowest_empty_state_percent": {"Cl 3p": 61, "Au 5d": 33, "the rest": 5}}, "ground_state": {"method": "r²SCAN+rVV10", "program": "our DFT code", "energy_above_hull_meV_per_atom": 53, "magnetic_order": "none"}, "notes_on_the_results": {"notes": ["The highest energy at which Cs 5p holds most of the states is −6.29 eV, with no empty range between that and the next filled states.", "The remaining notes are on the crystal's structure and ground state.", "The crystal's relaxation moved far from the starting structure."]}, "run_times": {"this_property": ["Our DFT code, r²SCAN+rVV10 single point with density of states (12 atoms, 60 k-points, 630-point k-mesh for the density of states): 93 s on 16 vCPUs (Intel Xeon)."]}}